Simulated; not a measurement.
{"formula": "Bi2MnBr8", "space_group": "C2/m", "property": "refractive index and optical absorption", "method": {"name": "r²SCAN+U+rVV10 by independent particles, moved to HSE06's gap, without excitons, local fields, phonons or spin–orbit coupling", "program": "dft", "known_error": "We have no test on magnets, and in our tests on 54 other crystals with direct gaps over 1.2 eV, it missed the refractive index measured below the gap by 3% on average."}, "notes": ["In a magnet one shift for all transitions is crude, and those within an ion's own shell, which colour many such crystals, are missing. Local fields would lower the index and the absorption most for light polarised perpendicular to its chains. If p, d or f levels of Bi form a band edge, spin–orbit coupling mixes them, which can brighten a weak or forbidden transition, though not one that parity forbids, and can shrink the spread between polarisations.", "The onsets share the error of HSE06's gap. In our tests on 44 magnetic insulators of 3d metals, HSE06 missed the measured gap, mostly an edge of absorption, by 0.7 eV on average, and was usually too wide.", "Coordinates of k are in the reciprocal axes of the conventional cell.", "The remaining notes are on the crystal's structure and ground state.", "In our tests on five chlorides and bromides, the gap in r²SCAN with a U was up to 1.5 eV too narrow.", "With spin–orbit coupling a gap in r²SCAN+U+rVV10 is usually too narrow, so it needn't be nearer the real one than the gap without.", "r²SCAN+U+rVV10 can choose the wrong magnetic order, or give one to a crystal that really has none."], "caution": "Some of these results are doubtful; see the notes after them.", "values": {"refractive_index_at_long_wavelengths": 2.31, "electronic_permittivity": 5.33, "refractive_index_at_589_nm": 2.44, "refractive_index_at_589_nm_by_polarisation": {"at 15° from c": 2.34, "at 13° from a": 2.42, "along b": 2.56}, "birefringence_at_long_wavelengths": 0.186, "birefringence_at_589_nm": 0.217, "abbe_number": 13, "onset_of_direct_absorption_at_1_per_μm_eV": 3.54, "onset_above_band_gap_eV": 0.54, "onset_of_direct_absorption_at_10_per_μm_eV": 4.0, "direct_absorption_at_589_nm_per_μm": 0, "efficiency_of_an_ideal_solar_cell_0.5_μm_thick_by_direct_absorption_percent": 1.2}, "structure": {"cell": {"a": 18.685, "b": 3.888, "c": 9.104, "beta": 88.29}, "sites": [["Bi", "4i", 0.3422, 0, 0.7234], ["Mn", "2a", 0, 0, 0], ["Br", "4i", 0.0961, 0, 0.4731], ["Br", "4i", 0.1449, 0, 0.0241], ["Br", "4i", 0.2733, 0, 0.309], ["Br", "4i", 0.4939, 0, 0.2028]], "relaxed_in": "r²SCAN+U+rVV10 (U = 1.7 eV on Mn)", "starting_structure": "a calculated one from the Alexandria database"}, "ground_state": {"method": "r²SCAN+U+rVV10", "program": "dft", "energy_above_hull_meV_per_atom": 27, "magnetic_order": "ferromagnetic", "kind_of_order_is_decided_in_this_method": false}, "notes_on_the_results": {"notes": ["Every transition is moved up by 0.59 eV, which makes the least direct gap 3.11 eV, as in HSE06. The band gap in HSE06 is 3.00 eV, and without a phonon or the flip of a spin nothing is absorbed between the two.", "The transition across r²SCAN+U+rVV10's least direct gap, at the zone-boundary point k = (1, 0, 0), is forbidden or nearly so: its Kane energy 2|p|²/m is under 0.01 eV. The first transition at that point whose mean Kane energy is 1 eV or more lies 0.83 eV higher.", "Direct absorption that is under 1 per μm, but can still matter in a thick piece, begins at the least direct gap of 3.11 eV.", "Some polarisation reaches 1 per μm at 3.51 eV, and at 3.82 eV all of them do, a spread of 0.31 eV. The first polarisation lies at 34° from c and the last along b, 90° apart.", "Up to 10 eV, the mean ε₂, smoothed by 0.1 eV, has a peak of 14 at 5.1 eV.", "Sunlight (AM1.5G) offers 1.9 mA/cm² above the band gap of 3.00 eV, of which a film 500 nm thick on a mirror, with no reflection at its front, absorbs 0.5 by direct transitions. With only the radiative loss of a perfect absorber with that gap, a film's efficiency would be 1.2%.", "Spin–orbit coupling, which is left out, narrows the band gap by an estimated 0.79 eV, and may move the onsets by as much. The Abbe number would be lower, with the edge so near to blue light. A solar cell's efficiency could be far from this one.", "The remaining notes are on the crystal's structure and ground state.", "The magnetic order is undecided, since the lowest states are too close to rank with confidence."]}, "run_times": {"this_property": ["HSE06 single point with band energies (11 atoms, 36 k-points, bands at 5 k-points, spin-polarised): 28 s on 16 vCPUs (AMD EPYC).", "r²SCAN+U+rVV10 single point with independent-particle optics (11 atoms, 150 k-points, 75-point k-mesh for the optics, 117 bands, k·p interpolation between the k-points, spin-polarised): 62 s on 16 vCPUs (Intel Xeon).", "r²SCAN+U+rVV10 single point with independent-particle optics (11 atoms, 150 k-points, 1 k-point for the optics, 30 empty bands, spin-polarised): 38 s on 16 vCPUs (Intel Xeon).", "Together these used 34 vCPU-minutes."]}}